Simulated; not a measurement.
{"formula": "RbLaW2O8", "space_group": "C2/m", "property": "elastic stiffness", "method": {"name": "r²SCAN, from the stresses under strains of about 1% with the atoms relaxed, at 0 K", "program": "dft", "known_error": "In our tests of r²SCAN on semiconductors and insulators without moments, the bulk modulus was typically 6% from the measured one (167 crystals), and the shear modulus 4%, mostly too high (57)."}, "notes": ["The constants are the independent ones, in Voigt's notation, with x along a and y in the plane of a and b.", "The first three moduli are a polycrystal's, as Hill's means of Reuss's and Voigt's bounds, and they give the sound speeds and the Debye temperature. The hydrostatic bulk modulus is a single crystal's, in the limit of zero pressure. The minimum conductivity is Cahill's estimate of what vibrations alone would carry in the same solid fully disordered, at high temperature, and isn't the crystal's.", "An elastically stable crystal can still have unstable vibrations.", "The values leave out spin–orbit coupling.", "The remaining notes are on the crystal's structure and ground state.", "In a wide-gap oxide of Ti, V, Nb, Ta, Mo or W, the gap in r²SCAN is typically 0 to 15% below the measured edge of absorption, by our tests."], "values": {"bulk_modulus_GPa": 93.4, "shear_modulus_GPa": 37.1, "young_modulus_GPa": 98.4, "poisson_ratio": 0.32, "elastically_stable": true, "elastic_constants_GPa": {"C11": 139, "C12": 75.9, "C13": 55.3, "C22": 161, "C23": 58.9, "C33": 164, "C44": 21.3, "C55": 36.7, "C66": 46.3, "C15": 9.2, "C25": 5.2, "C35": -1.7, "C46": 1.1}, "density_g_per_cm3": 6.77, "hydrostatic_bulk_modulus_GPa": 92.9, "bulk_modulus_bounds_GPa": [92.9, 93.9], "shear_modulus_bounds_GPa": [35.1, 39.2], "universal_anisotropy_index": 0.6, "bulk_over_shear_modulus": 2.51, "young_moduli_along_x_y_z_GPa": [96.9, 114, 135], "linear_compressibilities_along_x_y_z_per_TPa": [4.24, 2.93, 3.6], "longitudinal_sound_speed_km_per_s": 4.59, "transverse_sound_speed_km_per_s": 2.34, "mean_sound_speed_km_per_s": 2.62, "debye_temperature_K": 319, "minimum_lattice_thermal_conductivity_W_per_m_K": 0.86}, "structure": {"cell": {"a": 10.39, "b": 10.941, "c": 7.682, "beta": 126.03}, "sites": [["Rb", "4i", 0.1853, 0, 0.5322], ["La", "4g", 0, 0.1973, 0], ["W", "4h", 0, 0.3369, 0.5], ["W", "4i", 0.3024, 0, 0.0672], ["O", "4i", 0.0836, 0, 0.9084], ["O", "4i", 0.4859, 0, 0.6547], ["O", "8j", 0.0438, 0.2389, 0.3571], ["O", "8j", 0.1667, 0.3745, 0.0519], ["O", "8j", 0.2154, 0.3743, 0.7307]], "relaxed_in": "r²SCAN", "starting_structure": "a measured one from the Crystallography Open Database"}, "ground_state": {"method": "r²SCAN", "program": "dft", "energy_above_hull_meV_per_atom": 0, "magnetic_order": "none"}, "run_times": {"this_property": ["r²SCAN relaxation in a fixed cell for the elastic constants, 9 runs (24 atoms, 60 k-points): from 17 s (5 steps) to 45 s (7 steps) on 16 vCPUs (AMD EPYC), summing to 3.9 min."]}}